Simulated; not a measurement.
{"formula": "InAsSe3", "space_group": "Cmc2_1", "property": "Seebeck coefficient against doping and temperature", "of": {"carriers": "electrons"}, "method": {"name": "Boltzmann equation at a constant relaxation time, on r²SCAN's bands with spin–orbit coupling and without rVV10", "program": "The DFT code and BoltzTraP2 26.3.1", "known_error": "In our tests on 18 doped crystals with gaps under 1 eV in r²SCAN, it missed 76 measured coefficients by 24 μV/K in the median, and nine in ten by under 100. Our checks add no k-points between the lines that a note describes, so a value can occasionally be off by several times what they show, above all where many bands cross near an edge, as in a supercell."}, "notes": ["Each mass is that of one parabolic band with as many electrons and the same conductivity or Seebeck coefficient. Those are of the electrons alone, and count the undoped crystal's own among them.", "The values without an axis are for grains of all orientations side by side.", "While one sign of carrier conducts, the coefficient depends on how the relaxation time changes with energy, and not on its length. The second set of values has scattering in proportion to the density of states, which in doped crystals missed measurements by more, nearly always falling short, and sometimes had the wrong sign.", "The highest power factor is sought among the dopings of 10¹⁷ to 10²¹ per cm³ that give the coefficient the carriers' own sign, and leave the Fermi level within 0.5 eV of the gap.", "Doping only moves the Fermi level in the static crystal's bands, which is crude at 10²¹ per cm³. Phonon drag and polarons are left out, and whether the crystal can be so doped or so heated isn't calculated."], "caution": "Some of these results are doubtful; see the notes after them.", "structure": {"cell": {"a": 3.855, "b": 19.414, "c": 6.598}, "sites": [["In", "4a", 0, 0.162, 0], ["As", "4a", 0, 0.3522, 0.0001], ["Se", "4a", 0, 0.0791, 0.3424], ["Se", "4a", 0, 0.2502, 0.6535], ["Se", "4a", 0, 0.4164, 0.3236]], "relaxed_in": "r²SCAN+rVV10", "starting_structure": "a calculated one from the Alexandria database"}, "values": {"net_doping_per_cm3": [1e+18, 1e+19, 1e+20, 1e+21], "seebeck_coefficient_microvolt_per_K": {"300 K": [-344, -181, -101, -46], "600 K": [-518, -330, -184, -85], "900 K": [-529, -426, -251, -116]}, "seebeck_coefficient_with_scattering_by_density_of_states_microvolt_per_K": {"300 K": [-260, -84, -13, -6], "600 K": [-376, -187, -53, -18], "900 K": [-438, -270, -106, -34]}, "seebeck_coefficient_by_axis_microvolt_per_K": {"a": {"300 K": [-359, -198, null, -43], "600 K": [-537, -347, -190, -80], "900 K": [-531, -432, -252, -111]}, "b": {"300 K": [-327, null, null, -32], "600 K": [null, null, null, -63], "900 K": [null, null, null, -90]}, "c": {"300 K": [null, null, null, -66], "600 K": [null, null, null, -112], "900 K": [null, null, null, -145]}}, "conductivity_over_relaxation_time_1e18_per_ohm_m_s": {"300 K": [0.11, null, null, 55], "600 K": [null, null, null, 52], "900 K": [0.082, null, 6.2, 49]}, "conductivity_over_relaxation_time_by_axis_1e18_per_ohm_m_s": {"a": {"300 K": [0.18, 1.7, null, 110], "600 K": [0.16, 1.6, 15, 110], "900 K": [0.17, 1.4, 13, 99]}, "b": {"300 K": [0.096, null, null, 22], "600 K": [null, null, null, 19], "900 K": [null, null, null, 17]}, "c": {"300 K": [null, null, null, 32], "600 K": [null, null, null, 31], "900 K": [null, null, null, 30]}}, "undoped_seebeck_coefficient_microvolt_per_K": {"600 K": null, "900 K": null}, "undoped_seebeck_coefficient_with_scattering_by_density_of_states_microvolt_per_K": {"600 K": -651, "900 K": -428}, "undoped_seebeck_coefficient_by_axis_microvolt_per_K": {"a": {"600 K": null, "900 K": -200}, "b": {"600 K": null, "900 K": null}, "c": {"600 K": null, "900 K": null}}, "undoped_conductivity_over_relaxation_time_1e18_per_ohm_m_s": {"600 K": 0.001, "900 K": 0.04}, "undoped_conductivity_over_relaxation_time_by_axis_1e18_per_ohm_m_s": {"a": {"600 K": 0.002, "900 K": 0.082}, "b": {"600 K": null, "900 K": null}, "c": {"600 K": null, "900 K": null}}, "undoped_carriers_of_each_sign_per_cm3": {"600 K": 8400000000000000.0, "900 K": 3.9e+17}, "fermi_level_above_the_conduction_band_bottom_eV": {"300 K": [-0.03, 0.05, 0.16, 0.38], "600 K": [-0.15, -0.02, 0.12, 0.36], "900 K": [-0.3, -0.13, 0.07, 0.34]}, "conductivity_mass_in_electron_masses": {"300 K": [0.26, null, null, 0.51], "600 K": [null, null, null, 0.54], "900 K": [0.41, null, 0.45, 0.58]}, "seebeck_mass_in_electron_masses": {"300 K": [0.31, 0.38, 0.78, 1.6], "600 K": [0.6, 0.65, 0.9, 1.5], "900 K": [0.9, 0.92, 1.1, 1.4]}, "highest_power_factor_over_relaxation_time_1e10_W_per_m_K2_s": {"300 K": null, "600 K": null, "900 K": null}, "doping_at_that_power_factor_per_cm3": {"300 K": null, "600 K": null, "900 K": null}, "seebeck_coefficient_at_that_power_factor_microvolt_per_K": {"300 K": null, "600 K": null, "900 K": null}, "with_a_coefficient_of_at_least_100_microvolt_per_K": {"highest_power_factor_over_relaxation_time_1e10_W_per_m_K2_s": {"300 K": null, "600 K": null}, "doping_at_that_power_factor_per_cm3": {"300 K": null, "600 K": null}, "seebeck_coefficient_at_that_power_factor_microvolt_per_K": {"300 K": null, "600 K": null}}, "gap_of_these_bands_eV": 0.87}, "ground_state": {"method": "r²SCAN+rVV10", "program": "dft", "energy_above_hull_meV_per_atom": 4, "magnetic_order": "none"}, "notes_on_the_results": {"notes": ["The undoped crystal's own electrons and holes change the coefficient by 10 μV/K or more up to 10¹⁸ per cm³ at 900 K, and the second set's often at heavier doping and lower temperature too. Those values hang on the gap, and on giving electrons and holes the same relaxation time. r²SCAN usually makes a gap too narrow. HSE06 gives these bands a gap of 1.12 eV.", "The bands have a gap of 0.87 eV, against a gap of 0.97 eV without spin–orbit coupling.", "Within 0.3 eV of their bottom, the conduction bands have minima at a point near k = (0, 0.31, 0) (2 valleys, in one spin–orbit branch), at a point near k = (0, 0.31, 0) (2 valleys, in one spin–orbit branch, 0.08 eV higher), at the zone-boundary point k = (0, 1, 0) (one valley, 0.14 eV higher), at Γ (one valley, 0.23 eV higher) and further off at other points. Here k is in the reciprocal axes of the conventional cell. Valleys with a barrier of under 15 meV between them count as one. Where the coupling parts the spins, a valley that is named for a point may lie beside it. Where two bands cross, the interpolation can make the crossing look like a valley.", "The sums count the calculated bands' states within 1.2 eV of the band edges, with BoltzTraP2's limit on the Fermi function's argument (fd._FD_XMAX) set to 60. For the second set, our script finds the mean squared velocity at each energy in bins of 0.005 meV, on up to eight randomly shifted k-meshes.", "BoltzTraP2 interpolated the bands from 1,578 k-points that symmetry leaves distinct, and misses further points near the edges by about 1 meV. The crystal's lattice planes lie up to 9.7 Å apart, so each k-point near a band edge was put on a line of 16 across the zone, at right angles to those planes. As a check, the sums were repeated with lines of half as many, and with a Fourier series that is smoother from one line to the next, each time with other random shifts. That changes the given tables of Seebeck coefficients and conductivities by 5% or less, with a coefficient's size taken as at least 86 μV/K and at most 500. Any that it changes by over 5%, or doesn't give, is null, as is an axis's coefficient wherever its conductivity is. So is any mass or power factor that rests on one, or itself changes by over 10%, or whose best doping isn't settled.", "The undoped values hang on the gap, and the coefficient above all on the assumption that electrons and holes have the same relaxation time. At 600 K they hold only for a perfect crystal, since a real one's defects can outnumber so few carriers. At 300 K so few carriers cross the gap that they aren't given.", "The remaining notes are on the crystal's structure and ground state.", "The crystal's relaxation moved far from the starting structure.", "At its size, the gap in r²SCAN+rVV10 is typically 20 to 40% too narrow, by our tests, and can be under half the real one."]}, "run_times": {"this_property": ["r²SCAN single point, 2 runs (10 atoms): 11 s (36 k-points) and 25 s (144 k-points) on 4 vCPUs (AMD EPYC).", "r²SCAN single point with band energies, 3 runs (10 atoms, 36 k-points): from 12 s (bands at 35 k-points) to 18 s (bands at 66 k-points) on 4 vCPUs (AMD EPYC), summing to 42 s.", "r²SCAN+SOC single point with band energies, 10 runs (10 atoms, 36 k-points): from 35 s (bands at 40 k-points) to 4.0 min (bands at 220 k-points) on 16 vCPUs, summing to 23 min.", "BoltzTraP2, band interpolation and Boltzmann transport, 3 runs (10 atoms, 22 bands): from 34 s to 54 s (both of those: 1,578 irreducible k-points) on 4 vCPUs (AMD EPYC), summing to 2.1 min.", "BoltzTraP2, band interpolation and search for valleys (10 atoms, 22 bands, 485 irreducible k-points): 14 s on 4 vCPUs (AMD EPYC).", "Together these used 6.3 vCPU-hours."]}}